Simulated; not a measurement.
{"formula": "CrTiBr6", "space_group": "C2/c", "property": "magnetic ordering temperature, exchange couplings and magnons", "method": {"name": "r²SCAN+U+rVV10 (U = 1 eV on Cr and 1.4 eV on Ti) fit to collinear orders' energies, with a classical Monte Carlo", "program": "The DFT code and UppASD 6.0.2", "known_error": "On oxides and fluorides with a U it was mostly too low, and came within a quarter of the measured ordering temperature for 7 of 9 in our first test but only 1 of 11 in a second, where it gave 0.1 to 2 times the measured one, and it was far too high for a ferromagnetic iodide."}, "notes": ["These values belong to the calculated collinear order, which may well not be the real one, and another order would have others.", "The couplings are from the energies of collinear orders, with the relaxed crystal held. 21 runs were made, in cells of up to 64 atoms. The k-meshes have 8 to 12 points.", "The magnons are from linear spin-wave theory without anisotropy.", "The Curie–Weiss temperature is much rougher than an ordering temperature, and can have the wrong sign where couplings compete.", "A coupling's neighbours are the number of such pairs that an atom of its first site has, on average.", "With a U the couplings and magnons may still be too strong. Classical spins order too low, which can hide that in the temperature.", "The remaining notes are on the crystal's structure and ground state.", "The crystal's structure is within 0.1 Å of space group P-31c.", "In our tests on five chlorides and bromides, the gap in r²SCAN with a U was up to 1.5 eV too narrow.", "r²SCAN+U+rVV10 can choose the wrong magnetic order, or give one to a crystal that really has none.", "With a U, an order of the d orbitals can distort a crystal far more than it really does."], "caution": "Some of these results are doubtful; see the notes after them.", "values": {"neel_temperature_K": 14, "mean_field_temperature_K": 44, "curie_weiss_temperature_K": 21, "model_keeps_the_order": true, "magnon_bandwidth_meV": 32, "fastest_magnon_speed_km_per_s": 1.2, "slowest_magnon_speed_km_per_s": 0.35, "mean_spins_with_what_they_induce_μB": {"Cr": 3.0, "Ti": 1.0}, "chief_couplings": [{"pair": "Cr–Ti", "distance_Å": 3.72, "neighbours": 2, "spins": "parallel", "J_meV": 5.44}, {"pair": "Cr–Ti", "distance_Å": 3.74, "neighbours": 1, "spins": "opposed", "J_meV": -1.95}, {"pair": "Cr–Ti", "distance_Å": 7.2, "neighbours": 2, "spins": "parallel", "J_meV": 0.12}, {"pair": "Cr–Ti", "distance_Å": 7.21, "neighbours": 2, "spins": "opposed", "J_meV": 0.04}, {"pair": "Ti–Ti", "distance_Å": 6.45, "neighbours": 4, "spins": "opposed", "J_meV": 0.06}, {"pair": "Cr–Cr", "distance_Å": 6.45, "neighbours": 2, "spins": "parallel", "J_meV": -0.82}, {"pair": "Cr–Cr", "distance_Å": 6.45, "neighbours": 4, "spins": "opposed", "J_meV": 0.35}]}, "structure": {"cell": {"a": 6.452, "b": 11.166, "c": 12.356, "beta": 90.22}, "sites": [["Cr", "4e", 0, 0.0022, 0.25], ["Ti", "4e", 0, 0.6673, 0.25], ["Br", "8f", 0.1498, 0.1614, 0.8675], ["Br", "8f", 0.17, 0.1556, 0.3692], ["Br", "8f", 0.1814, 0.4911, 0.8678]], "relaxed_in": "r²SCAN+U+rVV10 (U = 1 eV on Cr and 1.4 eV on Ti)", "starting_structure": "a calculated one, made by putting other elements into a structure from the Materials Project or the Crystallography Open Database and relaxing it with the learned potential PET-OMat"}, "ground_state": {"method": "r²SCAN+U+rVV10", "program": "dft", "energy_above_hull_meV_per_atom": 6, "magnetic_order": "antiferromagnetic", "kind_of_order_is_decided_in_this_method": false}, "notes_on_the_results": {"notes": ["They are fitted to E = −Σ J e·e over pairs of unit vectors, so a positive J favours parallel spins. There are 15 couplings, out to 7.5 Å, which take in those of longer bonds. Of the couplings, 8 are too small to tell from none, and taken as none. The fit misses the energies by 0.07 meV per spin, where those energies span 13 meV per spin. With only 7 of the couplings it misses by 0.14, so the others may be standing in for something else, and the results are rough.", "All of one atom's couplings add up to: Cr +9.94, Ti +12.7 meV. In such a sum each counts as positive where it favours this order. In the model, parallel spins lie 1.0 meV per spin above this order, with the structure held.", "In the model this order is stable against every small turn, so no spiral, canting or other order lies lower.", "With the same couplings, quantum spins that all had one S would have mean-field and Curie–Weiss temperatures (S + 1)/S times as large as these classical ones. But the model's moments differ in size, and if the real spins do too, no such factor holds.", "The remaining notes are on the crystal's structure and ground state.", "The crystal's relaxation began in space group P-31c with 16 atoms in the primitive cell, and didn't keep that symmetry."]}, "run_times": {"this_property": ["r²SCAN+U+rVV10 single point, 21 runs (spin-polarised): from 15 s (32 atoms, 12 k-points) to 3.4 min (64 atoms, 8 k-points) on 16 vCPUs, summing to 22 min.", "UppASD, classical Heisenberg Monte Carlo temperature scan with the model's ground state and spin waves (8 spins and 48 couplings per cell, supercells of some thousands of spins): 22 s on 16 vCPUs (Intel Xeon).", "Together these used 6.0 vCPU-hours."]}}